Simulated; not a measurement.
{"formula": "BiSbTe3", "space_group": "R3m", "property": "Seebeck coefficient against doping and temperature", "of": {"carriers": "electrons"}, "method": {"name": "Boltzmann equation at a constant relaxation time, on HSE06's bands with spin–orbit coupling, as our own script fitted them to its levels and r²SCAN's", "program": "The DFT code and BoltzTraP2 26.3.1", "known_error": "In our tests on five undoped semimetals at 300 K, it had the wrong sign in two, and missed the measured coefficients by 8 to 79 μV/K, while it gave another, Fe₂VAl, a false gap of about 1 eV. In later tests with the DFT code on ScAs and WSi₂, whose bands overlap by over 1 eV, it had the right signs, and missed their small coefficients by up to 7 μV/K. In our tests on 16 doped crystals with gaps under 1 eV in r²SCAN, it missed 66 measured coefficients by 20 μV/K in the median, and nine in ten by under 70. Our checks add no k-points between the lines that a note describes, so a value can occasionally be off by several times what they show, above all where many bands cross near an edge, as in a supercell."}, "notes": ["Each mass is that of one parabolic band with as many electrons and the same conductivity or Seebeck coefficient. Those are of the electrons alone, and count the undoped crystal's own among them.", "The values without an axis are for grains of all orientations side by side.", "While one sign of carrier conducts, the coefficient depends on how the relaxation time changes with energy, and not on its length. The second set of values has scattering in proportion to the density of states, which in doped crystals missed measurements by more, nearly always falling short, and sometimes had the wrong sign.", "Doping only moves the Fermi level in the static crystal's bands, which is crude at 10²¹ per cm³. Phonon drag and polarons are left out, and whether the crystal can be so doped or so heated isn't calculated.", "The remaining notes are on the crystal's structure and ground state.", "Without spin–orbit coupling, the gap in r²SCAN+rVV10 of a compound of Pb, Bi or Po can be far wider than the real one, as it is in PbTe and Bi₂Te₃.", "With spin–orbit coupling a gap in r²SCAN+rVV10 is usually too narrow, so it needn't be nearer the real one than the gap without."], "caution": "Some of these results are doubtful; see the notes after them.", "structure": {"cell": {"a": 4.338, "c": 31.251}, "sites": [["Bi", "3a", 0, 0, 0], ["Sb", "3a", 0, 0, 0.2046], ["Te", "3a", 0, 0, 0.3893], ["Te", "3a", 0, 0, 0.6006], ["Te", "3a", 0, 0, 0.8181]], "relaxed_in": "r²SCAN+rVV10", "starting_structure": "a calculated one from the Materials Project"}, "values": {"net_doping_per_cm3": [1e+18, 1e+19, 1e+20, 1e+21], "seebeck_coefficient_microvolt_per_K": {"300 K": [-83, -184, -47, null], "600 K": [9, -70, -88, null], "900 K": [14, -13, -106, null]}, "seebeck_coefficient_with_scattering_by_density_of_states_microvolt_per_K": {"300 K": [-18, -116, -40, null], "600 K": [-48, -83, -63, null], "900 K": [-72, -79, -72, null]}, "seebeck_coefficient_by_axis_microvolt_per_K": {"a": {"300 K": [-104, -185, -47, null], "600 K": [-15, -87, -88, null], "900 K": [-8, -33, -107, null]}, "c": {"300 K": [112, -166, -51, null], "600 K": [185, 100, -96, null], "900 K": [171, 144, -98, null]}}, "conductivity_over_relaxation_time_1e18_per_ohm_m_s": {"300 K": [0.5, 1.7, 13, null], "600 K": [2.8, 3.1, 12, null], "900 K": [6.4, 6.5, 12, null]}, "conductivity_over_relaxation_time_by_axis_1e18_per_ohm_m_s": {"a": {"300 K": [0.68, 2.4, 18, null], "600 K": [3.7, 4.2, 17, null], "900 K": [8.4, 8.7, 16, null]}, "c": {"300 K": [0.15, 0.3, 2.3, null], "600 K": [1.0, 0.87, 2.2, null], "900 K": [2.4, 2.2, 2.6, null]}}, "undoped_seebeck_coefficient_microvolt_per_K": {"300 K": 17, "600 K": 19, "900 K": 17}, "undoped_seebeck_coefficient_with_scattering_by_density_of_states_microvolt_per_K": {"300 K": 43, "600 K": -43, "900 K": -71}, "undoped_seebeck_coefficient_by_axis_microvolt_per_K": {"a": {"300 K": -7, "600 K": -5, "900 K": -6}, "c": {"300 K": 195, "600 K": 192, "900 K": 174}}, "undoped_conductivity_over_relaxation_time_1e18_per_ohm_m_s": {"300 K": 0.48, "600 K": 2.8, "900 K": 6.4}, "undoped_conductivity_over_relaxation_time_by_axis_1e18_per_ohm_m_s": {"a": {"300 K": 0.63, "600 K": 3.7, "900 K": 8.4}, "c": {"300 K": 0.17, "600 K": 1.0, "900 K": 2.4}}, "undoped_carriers_of_each_sign_per_cm3": {"300 K": 1.3e+18, "600 K": 1e+19, "900 K": 3e+19}, "fermi_level_above_the_conduction_band_bottom_eV": {"300 K": [-0.03, 0.03, 0.17, null], "600 K": [-0.02, 0.0, 0.16, null], "900 K": [0.0, 0.01, 0.14, null]}, "conductivity_mass_in_electron_masses": {"300 K": [0.16, 0.17, 0.22, null], "600 K": [0.2, 0.2, 0.24, null], "900 K": [0.23, 0.24, 0.26, null]}, "seebeck_mass_in_electron_masses": {"300 K": [0.42, 0.43, 0.34, null], "600 K": [0.4, 0.39, 0.35, null], "900 K": [0.38, 0.38, 0.38, null]}, "highest_power_factor_over_relaxation_time_1e10_W_per_m_K2_s": {"300 K": 6.7, "600 K": 15, "900 K": 35}, "doping_at_that_power_factor_per_cm3": {"300 K": 2e+19, "600 K": 6e+20, "900 K": 7e+20}, "seebeck_coefficient_at_that_power_factor_microvolt_per_K": {"300 K": -141, "600 K": -57, "900 K": -84}, "with_a_coefficient_of_at_least_100_microvolt_per_K": {"highest_power_factor_over_relaxation_time_1e10_W_per_m_K2_s": {"600 K": 10, "900 K": 15}, "doping_at_that_power_factor_per_cm3": {"600 K": 6e+19, "900 K": 1e+20}, "seebeck_coefficient_at_that_power_factor_microvolt_per_K": {"600 K": -114, "900 K": -101}}, "gap_of_these_bands_eV": 0.06}, "ground_state": {"method": "r²SCAN+rVV10", "program": "dft", "energy_above_hull_meV_per_atom": 2, "magnetic_order": "none"}, "notes_on_the_results": {"notes": ["The bands are r²SCAN's, corrected by a fit to HSE06's own levels at 47 k-points. Near the edges the fit misses a point that is left out of it by about 5 meV, on average.", "The bands have a gap of 0.06 eV, against a gap of 0.04 eV in r²SCAN with spin–orbit coupling. A narrow gap or an overlap can change much with the method, and these results with it. HSE06 was made self-consistent on a thin k-mesh, which can widen a narrow gap by about 0.05 eV.", "Within 0.3 eV of their bottom, the conduction bands have minima at a point near k = (0, 0, 0.47) (2 valleys). Here k is in the reciprocal axes of the conventional cell. Valleys with a barrier of under 15 meV between them count as one. Where two bands cross, the interpolation can make the crossing look like a valley.", "The sums count the calculated bands' states within 1.2 eV of the band edges, with BoltzTraP2's limit on the Fermi function's argument (fd._FD_XMAX) set to 60. For the second set, our script finds the mean squared velocity at each energy in bins of 0.005 meV, on up to eight randomly shifted k-meshes.", "BoltzTraP2 interpolated the bands from 2,178 k-points that symmetry leaves distinct, and misses further points near the edges by about 1 meV. The crystal's lattice planes lie up to 10.4 Å apart, so each k-point near a band edge was put on a line of 16 across the zone, at right angles to those planes. As a check, the sums were repeated with lines of half as many, and with a Fourier series that is smoother from one line to the next, and on a coarser mesh of the interpolated bands, each time with other random shifts. That changes the given tables of Seebeck coefficients and conductivities by 4% or less, with a coefficient's size taken as at least 86 μV/K and at most 500.", "The undoped crystal's own electrons and holes change the coefficient by 10 μV/K or more up to 10¹⁹ per cm³ at 300 K, up to 10¹⁹ at 600 K and up to 10²⁰ at 900 K, and the second set's often at heavier doping and lower temperature too. Those values, of which some even have their sign reversed, hang on the gap, and on giving electrons and holes the same relaxation time.", "The undoped values hang on the gap, and the coefficient above all on the assumption that electrons and holes have the same relaxation time. At 600 and 900 K the two sets disagree even in its sign, so the bands alone don't settle it.", "A null Seebeck coefficient at one doping is where the Fermi level would lie over 0.5 eV beyond the gap, which wasn't calculated.", "The highest power factor is sought among the dopings of 10¹⁷ to 10²¹ per cm³ that give the coefficient the carriers' own sign, and leave the Fermi level within 0.5 eV of the gap. At 600 and 900 K it is still rising at one of those limits. At 600 and 900 K its coefficient is under 100 μV/K in size, so the carriers' own conduction of heat would leave a poor thermoelectric."]}, "run_times": {"this_property": ["r²SCAN single point, 2 runs (5 atoms): 9 s (64 k-points) and 10 s (338 k-points) on 4 vCPUs.", "r²SCAN single point with band energies, 3 runs (5 atoms, 144 k-points): from 8 s (bands at 14 k-points) to 15 s (bands at 88 k-points) on 4 vCPUs (AMD EPYC), summing to 31 s.", "r²SCAN+SOC single point with band energies, 16 runs (5 atoms, 121 k-points): from 14 s (bands at 42 k-points) to 82 s (bands at 167 k-points) on 16 vCPUs, summing to 14 min.", "r²SCAN+SOC single point with band energies, 3 runs (5 atoms, 121 k-points): from 16 s (bands at 14 k-points) to 21 s (bands at 20 k-points) on 4 vCPUs (AMD EPYC), summing to 54 s.", "Gaussian-process model of a hybrid's correction to the bands, 3 runs: 3 s each on 4 vCPUs (AMD EPYC), summing to 9 s.", "HSE06+SOC single point with band energies, 2 runs (5 atoms, 32 k-points, light settings): 1.9 min (bands at 17 k-points) and 2.5 min (bands at 22 k-points) on 16 vCPUs (AMD EPYC).", "BoltzTraP2, band interpolation and Boltzmann transport, 4 runs (5 atoms, 12 bands): from 73 s to 3.0 min (both of those: 2,178 irreducible k-points) on 4 vCPUs (Intel Xeon), summing to 8.1 min.", "BoltzTraP2, band interpolation and search for valleys (5 atoms, 12 bands, 511 irreducible k-points): 32 s on 4 vCPUs (Intel Xeon).", "Together these used 5.5 vCPU-hours."]}}